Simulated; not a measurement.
{"formula": "RuSb2", "space_group": "Pnnm", "property": "sound speeds, the Debye temperature, and rough estimates of the thermal conductivity", "method": {"name": "Christoffel's equation for sound, starting from the crystal as relaxed in r²SCAN+D3", "program": "dft", "run_in": "r²SCAN+D3", "by_quantity": ["Debye temperature, longitudinal speed of sound, transverse speed of sound: r²SCAN+D3, from the elastic constants"], "in_general": "The elastic constants, from strained cells in the ground state's own method, give the speeds and the Debye temperature. Cahill's model gives the conductivity of a glass, and Slack's formula a rough one for the crystal, with no scattering calculated and the anharmonicity guessed from Poisson's ratio. In our test on 51 measured crystals, with r²SCAN's elastic constants, Slack's was typically off by a factor of 2.6, either way. The ground state's own program gives the stresses. Our own scripts fit the elastic constants to them, and apply the published formulas."}, "structure": {"cell": {"a": 5.955, "b": 6.683, "c": 3.19}, "sites": [["Ru", "2a", 0, 0, 0], ["Sb", "4g", 0.1819, 0.3587, 0]], "relaxed_in": "r²SCAN+D3", "starting_structure": "a measured one from the Crystallography Open Database"}, "values": {"longitudinal_sound_speed_of_a_polycrystal_in_km/s": 5.3, "shear_sound_speed_of_a_polycrystal_in_km/s": 3.18, "Debye_mean_of_the_sound_speeds_in_km/s": 3.48, "highest_sound_speed_in_any_direction_in_km/s": 5.97, "lowest_sound_speed_in_any_direction_in_km/s": 2.45, "acoustic_impedance_of_a_polycrystal_in_MRayl": 47.8, "Debye_temperature_from_the_elastic_constants_in_K": 375, "least_lattice_thermal_conductivity_at_300_K_by_Cahill's_model_in_W/(m_K)": 0.77, "lattice_thermal_conductivity_at_300_K_by_Slack's_formula_in_W/(m_K)": 29.7}, "notes_on_the_results": {"notes": ["Sound, from the elastic constants by the DFT code's r²SCAN+D3: in a polycrystal 5.30 km/s lengthwise and 3.18 in shear, from a bulk modulus of 132 GPa, a shear modulus of 91.2 GPa and a density of 9.01 g/cm³. Its acoustic impedance is 47.8 MRayl.", "The three waves' speeds in km/s are 5.37, 3.78 and 3.41 along a; 5.85, 3.78 and 2.45 along b; 4.92, 3.41 and 2.45 along c. Over all directions they range from 2.45 to 5.97.", "Debye temperature: 375 K, from a mean speed of 3.48 km/s, which is over the single crystal's directions and weights the slowest waves most.", "Cahill's model gives 0.77 W/(m K) at 300 K for the conductivity that its lattice would have as a glass, which is roughly the least that it could have.", "Slack's formula gives 30 W/(m K) at 300 K, for 6 atoms in the primitive cell and a Grüneisen parameter of 1.36, which is only guessed from Poisson's ratio, 0.22. No scattering of phonons was calculated."]}, "run_times": {"this_calculation": ["r²SCAN+D3 relaxation in a fixed cell for the elastic constants, 6 runs (6 atoms, 2,520 k-points): from 74 s (5 steps) to 3.6 min (4 steps) on 16 vCPUs, summing to 13 min."]}}